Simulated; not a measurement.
{"material": "amorphous Hf₇₉Al₁₃Zr₈ oxynitride with 29% N", "family": "amorphous high-κ oxides", "design": {"base": "Hf", "second": "Zr", "second_percent": 8, "third": "Al", "third_percent": 13, "fourth": null, "fourth_percent": 0, "nitrogen": 29}, "nominal_atomic_percent": {"Al": 4.83, "Hf": 29.37, "N": 18.22, "O": 44.61, "Zr": 2.97}, "method": "One cell of this glass, which learned potentials quenched from the melt and DFT then relaxed. One cell's values scatter about the glass's. Springs kept the hot anions from pairing. So fast a quench leaves more disorder than a real glass has, and the composition may really crystallise or unmix. VASP then calculated the cells in r²SCAN+rVV10 at one k-point, without spin. A cell counts as relaxed if no force is over 0.15 eV/Å. A learned potential proposes how the ions follow a strain or a field, and directions in which it slides are pinned. That can leave one cell's modulus a fifth too high. The moduli are Voigt's averages, an upper bound. Neighbours are counted within 1.32 times the cation's usual distance to its three nearest anions, and their means are over the cations. The mean bond length averages each kind of bond's median. The formation energy is from the elements' crystals and molecules, whose runs had their own cutoff and k-meshes, with no correction. The electrons' responses are plain r²SCAN's. The spectrum is of independent electrons on a finer mesh, with the empty bands raised by HSE06's shift. Tauc's line is fitted where α is 30,000 to 200,000 per cm, and no gap is given where it ends well below the cells' lowest transitions. The index is at 633 nm, from ε∞ in a finite field, with that spectrum's dispersion.", "check_against_measurements": {"summary": "Against measurements on dense films and bulk glasses of oxides and oxynitrides, this method's mean error, and its root-mean-square error in a change, were: density 1% low and 5% (45 cases); Young's modulus 18% low and 21% (29 cases); index 1% high and 3% (34 cases); dielectric constant κ 3% low and 37% (76 cases); Tauc gap 13% low and 23% (31 cases, and 1 with no value). Over amorphous materials of all sorts, they were 1% high and 2% for 50 bond lengths, and 1% high and 13% for 53 coordination numbers. No formation energy or thermal conductivity was compared.", "properties": {"density": {"bar": "met", "least_change_taken_as_resolved": "12%"}, "Young's modulus": {"bar": "missed, with an error in a change of 21% (23% among films), against a bar of 11% and 64% for predicting no change", "least_change_taken_as_resolved": "26%"}, "refractive index": {"bar": "missed, with an error in a change of 4.1% among films, against a bar of 3.5% and 19% for predicting no change", "least_change_taken_as_resolved": "7%"}, "dielectric constant κ": {"bar": "missed, with an error in a change of 37% (45% among films), against a bar of 15% and 90% for predicting no change", "least_change_taken_as_resolved": "57%"}, "Tauc gap": {"bar": "missed, with an error in a change of 23%, against a bar of 9% and 39% for predicting no change", "least_change_taken_as_resolved": "26%"}, "mean bond length": {"bar": "missed, with an error in a change of 2.7% among films, against a bar of 2% and 22% for predicting no change", "least_change_taken_as_resolved": "4%"}, "mean coordination number": {"bar": "missed, with an error in a change of 13% (15% among films), against a bar of 10% and 69% for predicting no change", "least_change_taken_as_resolved": "17%"}}}, "atoms_in_the_cell": {"Al": 5, "Hf": 28, "N": 17, "O": 44, "Zr": 3}, "density_g_per_cm3": 8.957, "youngs_modulus_gpa": 178.194, "mean_coordination": 5.917, "mean_bond_length_angstrom": 2.095, "formation_energy_ev_per_atom": -3.067, "bulk_modulus_gpa": 153.999, "shear_modulus_gpa": 68.162, "failures": [], "structure_from_the_learned_potential": {"cubic_cell_side_angstrom": 10.574, "positions_angstrom": {"Al": [[7.177, 3.039, 7.349], [8.457, 7.042, 2.371], [7.792, 2.511, 1.144], [5.566, 7.741, 1.99], [0.514, 9.249, 7.202]], "Hf": [[1.967, 1.203, 7.356], [0.087, 9.831, 2.132], [1.988, 2.049, 2.074], [7.718, 3.851, 4.246], [10.141, 3.295, 7.052], [10.537, 4.666, 2.139], [0.822, 6.043, 7.575], [2.18, 4.949, 10.24], [4.979, 4.86, 1.483], [6.524, 8.194, 5.194], [4.161, 2.654, 9.18], [8.11, 4.933, 9.998], [3.439, 7.942, 6.664], [5.562, 0.681, 6.047], [10.156, 7.708, 10.17], [3.386, 10.133, 3.786], [7.705, 10.352, 0.106], [10.205, 6.724, 4.627], [2.905, 8.095, 10.518], [2.929, 6.999, 2.889], [4.634, 2.662, 3.897], [1.967, 4.171, 4.669], [0.124, 1.401, 4.606], [7.423, 0.622, 3.588], [8.143, 5.963, 7.046], [10.558, 2.318, 10.059], [4.611, 10.154, 8.686], [8.101, 9.823, 7.55]], "N": [[0.712, 3.035, 3.381], [10.134, 5.222, 6.155], [3.848, 8.774, 2.061], [3.145, 6.256, 0.937], [6.815, 0.807, 1.635], [1.359, 2.663, 6.027], [6.962, 4.527, 6.103], [6.418, 2.002, 4.7], [8.553, 3.774, 8.34], [8.922, 5.413, 3.221], [1.27, 5.868, 3.623], [4.086, 1.196, 7.579], [1.492, 0.251, 3.326], [6.697, 9.725, 8.992], [9.802, 9.165, 8.507], [4.316, 7.932, 8.827], [3.898, 1.268, 2.443]], "O": [[9.872, 8.027, 3.012], [0.553, 7.742, 6.277], [3.409, 10.052, 10.301], [6.173, 8.915, 0.719], [8.489, 6.782, 0.554], [1.254, 3.478, 0.749], [6.992, 7.792, 3.09], [2.65, 6.027, 6.594], [1.11, 8.595, 0.804], [8.641, 1.515, 10.381], [0.748, 4.321, 8.665], [5.127, 6.848, 6.035], [3.169, 3.815, 2.984], [5.974, 4.026, 3.072], [0.443, 0.084, 6.144], [9.395, 0.172, 3.496], [4.751, 6.367, 3.058], [2.293, 9.554, 7.535], [0.565, 0.975, 0.905], [5.229, 1.151, 10.038], [6.744, 5.802, 8.693], [3.949, 3.917, 5.431], [0.405, 5.9, 0.606], [7.565, 9.935, 5.543], [3.798, 3.631, 0.402], [9.12, 2.563, 5.435], [3.771, 1.096, 5.057], [5.589, 3.4, 7.984], [9.198, 9.267, 0.745], [1.56, 7.087, 9.214], [2.996, 8.319, 4.688], [8.28, 7.128, 5.313], [5.612, 9.93, 4.062], [7.264, 7.904, 7.354], [9.292, 3.714, 0.656], [6.709, 3.843, 0.484], [2.179, 2.072, 9.213], [5.0, 9.354, 6.572], [5.864, 6.469, 0.678], [9.482, 6.364, 8.697], [3.53, 4.661, 8.634], [8.313, 2.488, 2.843], [10.538, 1.604, 8.19], [7.16, 1.248, 7.296]], "Zr": [[4.764, 4.975, 6.927], [4.853, 0.051, 1.179], [6.208, 7.649, 9.425]]}}, "structure_relaxed_by_dft": {"cubic_cell_side_angstrom": 10.558, "positions_angstrom": {"Al": [[7.178, 3.024, 7.334], [8.439, 7.039, 2.369], [7.765, 2.503, 1.137], [5.552, 7.729, 1.982], [0.539, 9.242, 7.203]], "Hf": [[1.966, 1.213, 7.35], [0.09, 9.83, 2.112], [1.996, 2.062, 2.051], [7.715, 3.849, 4.231], [10.115, 3.286, 7.033], [10.526, 4.665, 2.147], [0.807, 6.042, 7.582], [2.176, 4.913, 10.215], [4.953, 4.844, 1.495], [6.504, 8.171, 5.175], [4.178, 2.652, 9.18], [8.095, 4.925, 9.992], [3.425, 7.917, 6.652], [5.559, 0.674, 6.051], [10.139, 7.696, 10.168], [3.375, 10.117, 3.792], [7.676, 10.337, 0.099], [10.192, 6.742, 4.631], [2.896, 8.07, 10.504], [2.916, 6.991, 2.885], [4.634, 2.664, 3.903], [1.973, 4.182, 4.684], [0.147, 1.399, 4.583], [7.423, 0.621, 3.593], [8.131, 5.944, 7.029], [10.53, 2.321, 10.045], [4.581, 10.13, 8.68], [8.102, 9.794, 7.523]], "N": [[0.734, 3.044, 3.377], [10.115, 5.222, 6.139], [3.84, 8.761, 2.059], [3.133, 6.225, 0.934], [6.799, 0.819, 1.642], [1.356, 2.66, 6.018], [6.949, 4.515, 6.091], [6.415, 2.0, 4.708], [8.542, 3.784, 8.322], [8.901, 5.411, 3.207], [1.249, 5.859, 3.615], [4.083, 1.199, 7.583], [1.499, 0.275, 3.3], [6.692, 9.694, 8.96], [9.799, 9.148, 8.496], [4.305, 7.908, 8.812], [3.899, 1.278, 2.458]], "O": [[9.857, 8.023, 3.002], [0.583, 7.739, 6.272], [3.38, 10.036, 10.293], [6.16, 8.905, 0.714], [8.46, 6.782, 0.549], [1.221, 3.478, 0.749], [6.974, 7.794, 3.08], [2.648, 6.0, 6.585], [1.11, 8.56, 0.827], [8.615, 1.515, 10.359], [0.748, 4.317, 8.643], [5.115, 6.836, 6.017], [3.18, 3.829, 2.98], [5.97, 4.014, 3.068], [0.469, 0.081, 6.131], [9.396, 0.179, 3.491], [4.744, 6.359, 3.058], [2.317, 9.541, 7.544], [0.559, 0.973, 0.893], [5.233, 1.125, 10.026], [6.723, 5.78, 8.669], [3.939, 3.898, 5.442], [0.389, 5.885, 0.583], [7.544, 9.922, 5.518], [3.763, 3.596, 0.428], [9.107, 2.553, 5.412], [3.773, 1.095, 5.059], [5.592, 3.371, 7.961], [9.18, 9.263, 0.734], [1.555, 7.092, 9.196], [2.969, 8.299, 4.674], [8.263, 7.113, 5.288], [5.593, 9.918, 4.049], [7.262, 7.885, 7.322], [9.257, 3.704, 0.657], [6.675, 3.83, 0.476], [2.185, 2.101, 9.208], [4.984, 9.33, 6.547], [5.841, 6.458, 0.675], [9.467, 6.354, 8.681], [3.547, 4.651, 8.636], [8.311, 2.485, 2.832], [10.532, 1.605, 8.176], [7.177, 1.234, 7.292]], "Zr": [[4.773, 4.966, 6.924], [4.838, 0.06, 1.196], [6.206, 7.622, 9.408]]}}, "run_times": ["melt and quench on the learned potential PET-MAD-S 1.6 (with VASP's single points, to correct its pressure), 6 runs (97 to 105 atoms): 6,064 to 9,995 s each on 4 vCPUs (AMD EPYC).", "r²SCAN+rVV10 relaxation in VASP, 6 runs (97 to 105 atoms): 287 to 5,844 s each on 16 vCPUs (AMD EPYC, Intel Xeon).", "r²SCAN response to a field in VASP, 4 runs (102 to 105 atoms): 1,076 to 2,363 s each on 16 vCPUs (AMD EPYC, Intel Xeon).", "r²SCAN+rVV10 force constants in VASP, 4 runs (102 to 105 atoms): 569 to 1,011 s each on 16 vCPUs (AMD EPYC, Intel Xeon).", "r²SCAN+rVV10 elastic constants in VASP, 6 runs (97 to 105 atoms): 677 to 1,473 s each on 16 vCPUs (AMD EPYC, Intel Xeon).", "HSE06 levels in VASP, 4 runs (102 to 105 atoms): 155 to 333 s each on 16 vCPUs (AMD EPYC).", "r²SCAN optical spectrum in VASP, 4 runs (102 to 105 atoms): 485 to 986 s each on 16 vCPUs (AMD EPYC, Intel Xeon)."]}